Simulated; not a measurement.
{"formula": "KUAu2Sb2", "space_group": "P-3m1", "property": "Mössbauer parameters", "of": {"nucleus": "197Au"}, "method": {"name": "r²SCAN+rVV10", "program": "dft", "known_error": "Those of linear gold(I) were 11 to 38% too small, and those of square-planar gold(III) up to 1.9 mm/s off, most of all where the measured one is near zero. These runs use the DFT code's usual PAW data, as the ground state did."}, "notes": ["The hyperfine field rests on the calculated magnetic order, leaves out its orbital and dipolar parts, which can be as large, and isn't given as a value. It has hardly been tested at this nucleus, and may be several times off.", "Spin–orbit coupling is left out, which can move the gradients at and beside U, Au and Sb. In our tests it moved some heavy elements' by next to nothing, and Bi's in Bi₂Se₃ by over half.", "The gradients are those of the magnetic state, whose order, uneven filling of the orbitals or slight distortion can give a site a gradient or an asymmetry that the structure's symmetry forbids.", "The line was fitted to shifts from −1.47 to +2.45 mm/s, so one outside that range may be further off.", "The remaining notes are on the crystal's structure and ground state.", "A partly filled 5f shell has several states in r²SCAN, and a calculation can end in one that is up to 0.1 eV per atom above the lowest, with another gap and another ranking of the magnetic orders. In our tests, r²SCAN's volumes for metals with moments on uranium ran from 4% too small to 7% too large.", "DFT can miss strong correlation in the 5f bands of uranium, so the real states at the Fermi level may be quite different.", "r²SCAN+rVV10 can give a metal moments that are too large, or that the real one lacks, and can choose the wrong order."], "caution": "The crystal's structure or ground state is in some doubt; see the notes after the results.", "values": {"sites": {"Au": {"isomer_shift_mm_per_s": null, "quadrupole_splitting_mm_per_s": 3.44, "Vzz_1e21_V_per_m2": 32.4, "asymmetry": 0.0, "Vzz_axis": "along c", "contact_hyperfine_field_T": null}}}, "structure": {"cell": {"a": 4.629, "c": 9.076}, "sites": [["K", "1a", 0, 0, 0], ["U", "1b", 0, 0, 0.5], ["Au", "2d", "1/3", "2/3", 0.3188], ["Sb", "2d", "1/3", "2/3", 0.7346]], "relaxed_in": "r²SCAN+rVV10", "starting_structure": "a calculated one from the Alexandria database"}, "ground_state": {"method": "r²SCAN+rVV10", "program": "dft", "energy_above_hull_meV_per_atom": 0, "magnetic_order": "antiferromagnetic"}, "notes_on_the_results": {"notes": ["The parameters are for atoms at rest. Velocities are for the γ ray of 77.3 keV. The splitting has the sign of eQVzz, for the ground level's tabulated quadrupole moment Q of +547 mb (Stone, IAEA, INDC(NDS)-0833, 2021).", "At Au the isomer shift comes out as +3.83 mm/s.", "At Au the calculation gives a contact hyperfine field of size 17.8 T.", "By Löwdin's projections in the DFT code, Au's d orbitals hold 9.62 electrons, and dxy + dx²−y² − (dxz + dyz)/2 − dz² is −0.09, with z along the axis of Vzz. These counts move charge from anions to cations, so they compare only between sites with like neighbours, and to about 0.03 electron. A positive imbalance makes Vzz more positive, but uneven p orbitals, which aren't counted, often outweigh it.", "The isomer shift is against a source in Pt, from the density at the nucleus by a straight line that is fitted to the measured shifts of 12 sites. It misses those by nearly a fifth of their range, so the shift isn't given as a value.", "The remaining notes are on the crystal's structure and ground state.", "The ground state's moments on uranium are the spins alone, without the orbital moments that spin–orbit coupling brings. The real moments on uranium, and their order, may be quite different, and in many such metals they vanish.", "In its magnetic order, a distortion strains the crystal by up to 0.2%, which is averaged out in the structure that is given.", "Spin–orbit coupling takes the ground state's density of states at the Fermi level from 0.19 to 0.25 per eV per atom."]}, "run_times": {"this_property": ["r²SCAN+rVV10 single point with electric field gradients (12 atoms, 560 k-points, spin-polarised): 6.4 min on 16 vCPUs (Intel Xeon).", "r²SCAN+rVV10 single point with electric field gradients on a coarser k-mesh as a check (12 atoms, 252 k-points, spin-polarised): 2.2 min on 16 vCPUs (Intel Xeon).", "r²SCAN+rVV10 single point (12 atoms, 252 k-points, spin-polarised): 3.0 min on 16 vCPUs (Intel Xeon).", "Together these used 3.1 vCPU-hours."]}}